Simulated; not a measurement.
{"film": "amorphous In–Si oxide (In:Si = 14:1)", "defect": "one added H", "series": "Added H atoms in amorphous In–Si oxide (In:Si = 14:1), from site to site", "method": "Plane-wave PAW DFT in our DFT code, at the one k-point (¼, ¼, ¼) and at the film's own fixed lattice. r²SCAN found the structures, with the middle of a smooth cutoff at 330 eV in the searches and then at 540 eV. HSE06, DD-PBE0 and HISS are single points at those structures, at 510 eV. DD-PBE0 has 1/ε∞ = 0.252 of exact exchange, by the film's calculated ε∞, and HISS is a double range-separated hybrid. An even number of electrons was relaxed without spin, and then tested for a lower magnetic state in r²SCAN, but in the hybrids only at saddles with a narrow gap. \"HSE06, relaxed\" is no single point, but has each structure converged again in HSE06. At each charge DFT relaxed starting structures about the site, and for a full shell that stayed there a learned potential proposed more. The lowest form at the site was taken, which needn't be the lowest in the cell. Where hops were searched, it then settled, step by step, into any lower minimum that it reaches with its electrons kept, either over less than 0.2 eV or, if that minimum is no hop away, by a way no higher than its lowest hop. Values are for the settled form unless they say otherwise. H was searched throughout one sphere, of radius 3.5 Å about an O, so its forms lie at different places. At +1 it's a hydroxyl. At −1 it was searched as H⁻ on metal, and separately as a hydroxyl beside two electrons that metals trap within 4.2 Å of the H, and a level takes the lower of those in each method unless it says otherwise. That second search mostly began by drawing two metals together as the O between them made way, or by making room for a lone pair on any Sn, Sb or Ge. It had no learned potential, hops or settling, so how fast its form arises is unknown, and charge 0 wasn't started from it. A hop moves an O or H by over 1.5 Å to another site, or changes what an H is bonded to. It keeps any trapped electrons at every minimum and saddle on its way, and in r²SCAN has a barrier back of at least 0.15 eV. Its barrier is r²SCAN's highest saddle over the start, with no zero-point energy or correction for images. Where it has several, those within 0.1 eV of that one were tested too, and some lower ones, as where its prefactor is large. Its rate adds the waiting time over any of them that lengthens the wait by a quarter or more in some method. An untested one may still be the slowest. A rate is along that one way, and counts no time in any minimum but the start. A hop's end may fall further. A single hop may be undone, so these aren't the activation energies of diffusion. Climbing-image nudged elastic bands (NEBs) ran towards the likeliest neighbouring minima. A saddle was sought at each hump, and any that converged was relaxed down both sides, until saddles, or NEBs with no hump, joined the two ends, or a few rounds had run. The lowest hops found are given, with each sort of end in turn. Rates are from harmonic transition-state theory with quantum modes and no thermal expansion, times Skodje and Truhlar's tunnelling factor for a parabolic barrier. A prefactor is one saddle's rate divided by exp(−barrier/kT), so it includes the zero-point energy, which the barrier leaves out. Every method's rate has r²SCAN's prefactor, in which any other mode within 15 cm⁻¹ of zero counts as 15. The modes are the whole cell's, at the lower cutoff. Structures and charges are r²SCAN's. A metal counts as bonded to O and to H within 2.65 and 2.45 Å for In and 2.15 and 1.95 Å for Si. A bond to O is broken or made if it passes that by 0.15 Å on both sides. Coordinates are in Å from the O, the vacant site, the H or the middle of two H.", "film's_making": "The film is modelled by 6 cubic and periodic cells of 152 atoms, with no surface and no hydrogen of their own. They're fully oxidised (In at +3, Si at +4), so no cation dopes them, and they have no carriers. A learned potential cooled each from a melt, at 30 K/ps from 1,900 to 700 K, at no pressure. Its cations began mixed at random, and cells so small can't show whether they would separate. 1 more of this film's cells was dropped for beginning to crystallise. r²SCAN relaxed the cells to zero pressure, though a cube keeps a shear stress, mostly of 1 to 2 GPa, and aged them: it put a vacancy (neutral, and +2) or a proton at each O, or a hydride beside each metal atom, relaxed, undid that and relaxed again, and kept forms that were over 0.04 eV lower with no O–O or metal–metal bond. A wider search can still find lower ones. A sputtered or ALD film isn't made so, and its structure may differ.", "known_errors": "A random sample of defects was repeated, across some tens of amorphous oxides of In or Sn with various other cations. At the same structures, 55 r²SCAN barriers differed in VASP by 0.04 eV (root mean square; 5% of their mean). Against the RPA at the same structures, 227 barriers differed by 14% of their mean in r²SCAN, 8% in HSE06, 7% in DD-PBE0 and 18% in HISS (root mean squares). On average r²SCAN's were 7% lower, and HISS's 7% higher. The following tests are of the same methods in amorphous In–Ga–Zn oxides, and not in this film. At 34 sites r²SCAN's search was repeated with twice the effort and another seed. Of their 50 lowest barriers, 37 stayed within 0.05 eV. The rest moved by a median of 24%, and three several-fold, mostly as the defect began in another form. At the full cutoff and with opposite finite differences, 12 hops' r²SCAN prefactors moved by 0.08 of a decade (root mean square; 20%), but the harmonic approximation itself wasn't tested. Converged again in cells eight times as large, in r²SCAN at the lower cutoff, 61 barriers moved by 0.10 eV (root mean square; 12% of their mean), and most where the defect rearranges the film widely. Nine more had saddles whose filled level lay over r²SCAN's conduction edge or within 0.3 eV of it, and at least four of those ionised. Even with their electrons kept at the defect, the nine fell by 25% on average (17% in HSE06 at those structures), and two by over 75%. ", "lab_check": "Nothing that this method gives for defects in this film has been checked against measurements. Against six measured amorphous oxides with Sn or Mg, HSE06's gaps were on average 31% too narrow, and HISS's and DD-PBE0's 12 and 15% off (root mean squares). What follows is of the same method in oxides of In, Ga and Zn alone. We found no measurement of single hops in a film, or of H⁻'s, so only H⁺'s long-range diffusion was tested. For H⁺ in crystalline In₂O₃, HSE06's diffusivity at 450 °C was 6 times the measured one, within our bar of 30 times, but its activation energy was 44% (0.21 eV) too high, which misses our bar of 25%. In amorphous InGaZnO₄, HSE06's diffusivity (a geometric mean of eight cells) was off from four measured ones by a factor of 12 (from the logarithms' root mean square), within the bar of 30, being about 12 times too low at 100 °C and 19 times too high at 400. Its activation energy was 54% (0.44 eV) over the slope through those four, which misses the bar of 25%, and the other methods' were 46 to 68% over. The search was widened after the first comparison, in which HSE06 had a factor of 14 and 61%. The four are from one study, by way of a later paper's figure, of films rich in H whose ratio we took to be 1:1:1, and don't lie on one line: deuterium's slope up to 200 °C is 0.89 eV, and H's from 300 °C is 1.29. In crystalline ZnO, where we set no bar as measured slopes disagree, HSE06's diffusivity at 300 °C was about 85 times two measured ones, which traps may lower. Models of films' anneals and transistors' drift that were built on like calculations have missed their tests against measurements.", "cell": {"atoms": "In56 Si4 O92", "side_Å": 12.67, "film's_density_g/cm³": 6.66}, "site": "cell 5, site 131, an O that was chosen at random, apart from its cell's others", "charges": [{"charge": "+1", "start": {"hydrogen_is": "a hydroxyl", "hydrogen": [{"nearest_O_Å": 0.994, "next_O_Å": 1.69, "between_those_O_Å": 2.68, "nearest_O's_metals": "In at 2.12 Å (6 O), In at 2.22 Å (5 O)", "Bader_charge_e": 0.62}]}, "search": "17 relaxations at neighbouring places, 28 NEBs and 32 saddles", "hops": [{"hop": "the proton moves to another O", "saddles_on_the_way": 2, "H_moves_Å": [1.48], "film's_change": {"furthest_move": "O by 1.17 Å", "move_over_0.5_Å": "2 O and 1 In", "bonds_broken": "1 In–O", "bonds_made": "1 In–O and 1 Si–O"}, "saddle": {"its_unstable_mode_moves_most": "H", "hydrogen": [{"nearest_O_Å": 1.176, "next_O_Å": 1.28, "between_those_O_Å": 2.4, "nearest_O's_metals": "In at 2.12 Å (5 O), In at 2.14 Å (5 O), In at 2.22 Å (6 O)", "Bader_charge_e": 0.61}], "atoms_within_3.5_Å_of_the_moving_H_xyz": "H 0.00 0.00 0.00; O 0.14 -0.21 1.15; O 0.30 0.53 -1.12; In 1.75 1.09 0.70; In -1.44 -0.16 -2.27; O 1.61 -2.16 -0.49; O -2.66 0.04 -0.64; In -1.22 0.84 2.42; In 1.74 -0.61 -2.16; In 0.63 -2.28 1.78; O -1.23 2.51 1.07; O -1.08 -2.85 0.56; O -0.04 -1.70 -2.80; In -2.86 -1.62 0.72; O 1.62 2.96 -0.10; In -0.01 -3.23 -1.30", "imaginary_wavenumber_cm⁻¹": 891}, "end": {"hydrogen_is": "a hydroxyl", "hydrogen": [{"nearest_O_Å": 0.979, "next_O_Å": 2.08, "between_those_O_Å": 2.94, "nearest_O's_metals": "In at 2.13 Å (5 O), In at 2.18 Å (5 O), In at 2.28 Å (6 O)", "Bader_charge_e": 0.6}]}, "end_over_the_start_eV": {"r²SCAN": 0.37, "HSE06": 0.45, "DD-PBE0": 0.46, "HISS": 0.62, "HSE06, relaxed": 0.45}, "barrier_eV": {"r²SCAN": 0.56, "HSE06": 0.59, "DD-PBE0": 0.61, "HISS": 0.76, "HSE06, relaxed": 0.6}, "barrier's_range_across_methods": {"eV": 0.2, "percent_of_their_mean": 31}, "zero-point_change_eV": -0.15, "other_saddles_that_slow_it": [{"over_r²SCAN's_highest_eV": {"r²SCAN": -0.07, "HSE06": -0.12, "DD-PBE0": -0.13, "HISS": -0.25}, "imaginary_wavenumber_cm⁻¹": 52, "zero-point_change_eV": -0.01, "prefactor_THz": {"100 °C": 2.9, "250 °C": 2.9, "400 °C": 2.9}}], "rates": {"100 °C": {"prefactor_THz": 320.0, "log10_of_the_rate_per_second": {"r²SCAN": 5.8, "HSE06": 5.9, "DD-PBE0": 5.8, "HISS": 4.2, "HSE06, relaxed": 5.8}, "range_in_decades": 1.7, "H's_rate_over_D's": 1.2}, "250 °C": {"prefactor_THz": 90.0, "log10_of_the_rate_per_second": {"r²SCAN": 7.7, "HSE06": 7.7, "DD-PBE0": 7.6, "HISS": 6.6, "HSE06, relaxed": 7.6}, "range_in_decades": 1.1, "H's_rate_over_D's": 1.2}, "400 °C": {"prefactor_THz": 48.0, "log10_of_the_rate_per_second": {"r²SCAN": 8.7, "HSE06": 8.7, "DD-PBE0": 8.7, "HISS": 7.9, "HSE06, relaxed": 8.7}, "range_in_decades": 0.8, "H's_rate_over_D's": 1.2}}, "notes": ["Its rates, and H's over D's (in r²SCAN), count the other saddle given too, while the barrier and the prefactor beside them are those of r²SCAN's highest alone. A height over it is from single points at both saddles, as the search left them, with spin tested only at a narrow gap. Relaxed HSE06 takes HSE06's."]}, {"hop": "the proton moves to another O", "saddles_on_the_way": 1, "H_moves_Å": [1.28], "film's_change": {"furthest_move": "In by 1.05 Å", "move_over_0.5_Å": "1 In", "bonds_broken": "1 In–O", "bonds_made": "1 In–O"}, "saddle": {"its_unstable_mode_moves_most": "In", "hydrogen": [{"nearest_O_Å": 1.002, "next_O_Å": 1.68, "between_those_O_Å": 2.6, "nearest_O's_metals": "In at 2.06 Å (4 O), In at 2.12 Å (5 O), In at 2.38 Å (5 O)", "Bader_charge_e": 0.63}], "atoms_within_3.5_Å_of_the_moving_H_xyz": "H 0.00 0.00 0.00; O -0.93 -0.01 -0.38; O 1.10 -0.47 1.19; O 1.53 0.69 -1.51; In -0.23 0.61 2.40; In -0.65 -0.58 -2.34; O -0.19 2.33 1.04; In -1.82 1.91 -0.49; In 2.57 0.78 0.51; In -1.87 -1.91 0.69; O -2.00 -0.43 2.10; O -0.09 -3.12 0.47; In 1.64 -2.48 1.68; O -2.63 -1.89 -1.17", "imaginary_wavenumber_cm⁻¹": 78}, "end": {"hydrogen_is": "a hydroxyl", "hydrogen": [{"nearest_O_Å": 1.005, "next_O_Å": 1.67, "between_those_O_Å": 2.64, "nearest_O's_metals": "In at 2.10 Å (5 O), In at 2.13 Å (5 O), In at 2.39 Å (5 O)", "Bader_charge_e": 0.62}]}, "end_over_the_start_eV": {"r²SCAN": 0.45, "HSE06": 0.57, "DD-PBE0": 0.57, "HISS": 0.71, "HSE06, relaxed": 0.58}, "barrier_eV": {"r²SCAN": 0.63, "HSE06": 0.75, "DD-PBE0": 0.75, "HISS": 0.91, "HSE06, relaxed": 0.75}, "barrier's_range_across_methods": {"eV": 0.28, "percent_of_their_mean": 36}, "zero-point_change_eV": -0.05, "rates": {"100 °C": {"prefactor_THz": 11.0, "log10_of_the_rate_per_second": {"r²SCAN": 4.5, "HSE06": 2.9, "DD-PBE0": 2.9, "HISS": 0.8, "HSE06, relaxed": 3.0}, "range_in_decades": 3.7, "H's_rate_over_D's": 1.1}, "250 °C": {"prefactor_THz": 8.7, "log10_of_the_rate_per_second": {"r²SCAN": 6.9, "HSE06": 5.7, "DD-PBE0": 5.7, "HISS": 4.2, "HSE06, relaxed": 5.7}, "range_in_decades": 2.7, "H's_rate_over_D's": 1.1}, "400 °C": {"prefactor_THz": 7.7, "log10_of_the_rate_per_second": {"r²SCAN": 8.2, "HSE06": 7.3, "DD-PBE0": 7.2, "HISS": 6.1, "HSE06, relaxed": 7.3}, "range_in_decades": 2.1, "H's_rate_over_D's": 1.1}}}, {"hop": "the proton moves to another O", "saddles_on_the_way": 3, "at_the_highest": "a rearrangement on the way", "H_moves_Å": [2.89], "film's_change": {"furthest_move": "O by 1.31 Å", "move_over_0.5_Å": "6 O and 3 In", "bonds_broken": "6 In–O", "bonds_made": "4 In–O"}, "saddle": {"its_unstable_mode_moves_most": "O", "hydrogen": [{"nearest_O_Å": 0.964, "next_O_Å": 2.5, "between_those_O_Å": 2.98, "nearest_O's_metals": "In at 2.16 Å (6 O), In at 2.31 Å (5 O), In at 2.38 Å (5 O)", "Bader_charge_e": 0.53}], "moving_O's_metals": "In at 1.98 Å (5 O), In at 2.05 Å (6 O)", "atoms_within_3.5_Å_of_the_moving_O_xyz": "O 0.00 0.00 0.00; In 0.78 0.80 1.64; In -2.05 -0.08 -0.14; O -0.78 -1.70 -1.64; Si 0.63 -2.20 -1.02; O 1.11 2.54 0.38; O 1.89 -1.33 -1.59; O 0.75 -2.70 0.55; O 2.58 -0.47 1.46; O -2.22 -1.85 1.01; O -2.13 1.03 -1.98; O -0.32 -0.44 3.13; In 2.01 2.07 -1.35; In -0.54 -2.31 2.14; In -0.74 0.27 -3.21", "imaginary_wavenumber_cm⁻¹": 52}, "end": {"hydrogen_is": "a hydroxyl", "hydrogen": [{"nearest_O_Å": 0.991, "next_O_Å": 1.77, "between_those_O_Å": 2.75, "nearest_O's_metals": "In at 2.17 Å (6 O), In at 2.20 Å (6 O), In at 2.50 Å (6 O)", "Bader_charge_e": 0.59}]}, "end_over_the_start_eV": {"r²SCAN": 0.48, "HSE06": 0.52, "DD-PBE0": 0.52, "HISS": 0.6, "HSE06, relaxed": 0.54}, "barrier_eV": {"r²SCAN": 0.79, "HSE06": 0.88, "DD-PBE0": 0.88, "HISS": 1.0, "HSE06, relaxed": 0.87}, "barrier's_range_across_methods": {"eV": 0.21, "percent_of_their_mean": 24}, "zero-point_change_eV": -0.05, "other_saddles_that_slow_it": [{"over_r²SCAN's_highest_eV": {"r²SCAN": -0.02, "HSE06": -0.05, "DD-PBE0": -0.04, "HISS": -0.05}, "imaginary_wavenumber_cm⁻¹": 938, "zero-point_change_eV": -0.13, "prefactor_THz": {"100 °C": 200.0, "250 °C": 58.0, "400 °C": 32.0}}, {"over_r²SCAN's_highest_eV": {"r²SCAN": -0.1, "HSE06": -0.08, "DD-PBE0": -0.08, "HISS": -0.01}, "imaginary_wavenumber_cm⁻¹": 42, "zero-point_change_eV": -0.07, "prefactor_THz": {"100 °C": 17.0, "250 °C": 13.0, "400 °C": 12.0}}], "rates": {"100 °C": {"prefactor_THz": 28.0, "log10_of_the_rate_per_second": {"r²SCAN": 2.7, "HSE06": 1.5, "DD-PBE0": 1.5, "HISS": -0.4, "HSE06, relaxed": 1.6}, "range_in_decades": 3.1, "H's_rate_over_D's": 1.2}, "250 °C": {"prefactor_THz": 25.0, "log10_of_the_rate_per_second": {"r²SCAN": 5.6, "HSE06": 4.8, "DD-PBE0": 4.7, "HISS": 3.3, "HSE06, relaxed": 4.8}, "range_in_decades": 2.3, "H's_rate_over_D's": 1.3}, "400 °C": {"prefactor_THz": 24.0, "log10_of_the_rate_per_second": {"r²SCAN": 7.2, "HSE06": 6.6, "DD-PBE0": 6.5, "HISS": 5.4, "HSE06, relaxed": 6.6}, "range_in_decades": 1.8, "H's_rate_over_D's": 1.3}}, "notes": ["Its rates, and H's over D's (in r²SCAN), count the other saddles given too, while the barrier and the prefactor beside them are those of r²SCAN's highest alone. A height over it is from single points at both saddles, as the search left them, with spin tested only at a narrow gap. Relaxed HSE06 takes HSE06's."]}]}, {"charge": "−1", "start": {"hydrogen_is": "H on metal", "hydrogen": [{"nearest_O_Å": 2.305, "its_metals": "In at 1.87 Å (5 O), In at 1.98 Å (4 O), In at 2.04 Å (5 O)", "Bader_charge_e": -0.48}]}, "search": "22 relaxations at neighbouring places, 14 NEBs and 22 saddles", "ionising": "It can give electrons to the conduction band, as it becomes a hydroxyl. In r²SCAN the lowest such way found has its top 0.68 eV over the start. That is only an upper bound, and has no rate, since the band lies well over its true edge at this k-point. That way is lower than any hop that was found at this charge, so in r²SCAN it would probably ionise first.", "hops": [{"hop": "H moves among the metals", "saddles_on_the_way": 3, "H_moves_Å": [4.73], "film's_change": {"furthest_move": "O by 1.40 Å", "move_over_0.5_Å": "1 O", "bonds_broken": "1 In–O", "bonds_made": "2 In–O"}, "saddle": {"its_unstable_mode_moves_most": "O", "hydrogen": [{"nearest_O_Å": 2.238, "its_metals": "In at 1.84 Å (5 O), In at 1.91 Å (5 O)", "Bader_charge_e": -0.4}], "moving_O's_metals": "In at 2.10 Å (5 O), In at 2.13 Å (5 O), In at 2.25 Å (5 O)", "atoms_within_3.5_Å_of_the_moving_O_xyz": "O 0.00 0.00 0.00; In -1.56 1.38 -0.27; In 1.82 0.61 0.93; In 0.22 -2.23 0.04; H 1.68 -1.69 -0.95; In -1.00 -0.30 2.52; O 1.97 -1.50 1.37; O 0.48 1.12 2.62; O -1.29 -2.15 1.51; O -2.59 0.13 -1.41; O 1.39 2.59 0.28; In 1.48 -0.66 -2.53; O -2.79 0.15 1.35; O -1.67 -2.40 -1.42; In -2.95 -1.58 0.08; O 2.89 0.70 -1.68; O -1.71 2.76 1.19; O -0.55 -0.72 -3.37", "imaginary_wavenumber_cm⁻¹": 88}, "end": {"hydrogen_is": "H on metal", "hydrogen": [{"nearest_O_Å": 2.314, "its_metals": "In at 1.75 Å (5 O), In at 1.96 Å (5 O)", "Bader_charge_e": -0.41}]}, "end_over_the_start_eV": {"r²SCAN": -0.09, "HSE06": -0.03, "DD-PBE0": -0.03, "HISS": 0.01, "HSE06, relaxed": -0.07}, "barrier_eV": {"r²SCAN": 0.75, "HSE06": 0.69, "DD-PBE0": 0.69, "HISS": 0.7, "HSE06, relaxed": 0.68}, "barrier's_range_across_methods": {"eV": 0.08, "percent_of_their_mean": 11}, "zero-point_change_eV": 0.0, "other_saddles_that_slow_it": [{"over_r²SCAN's_highest_eV": {"r²SCAN": -0.01, "HSE06": 0.03, "DD-PBE0": 0.03, "HISS": 0.02}, "imaginary_wavenumber_cm⁻¹": 90, "zero-point_change_eV": -0.03, "prefactor_THz": {"100 °C": 8.6, "250 °C": 7.7, "400 °C": 7.4}}, {"over_r²SCAN's_highest_eV": {"r²SCAN": -0.01, "HSE06": -0.04, "DD-PBE0": -0.04, "HISS": -0.11}, "imaginary_wavenumber_cm⁻¹": 76, "zero-point_change_eV": 0.02, "prefactor_THz": {"100 °C": 0.75, "250 °C": 0.85, "400 °C": 0.91}}], "rates": {"100 °C": {"prefactor_THz": 4.9, "log10_of_the_rate_per_second": {"HSE06": 2.8, "DD-PBE0": 2.8, "HISS": 2.8, "HSE06, relaxed": 3.0}, "range_in_decades": 0.2, "H's_rate_over_D's": 1.1}, "250 °C": {"prefactor_THz": 4.9, "log10_of_the_rate_per_second": {"HSE06": 5.4, "DD-PBE0": 5.4, "HISS": 5.5, "HSE06, relaxed": 5.5}, "range_in_decades": 0.1, "H's_rate_over_D's": 1.1}, "400 °C": {"prefactor_THz": 4.9, "log10_of_the_rate_per_second": {"HSE06": 6.9, "DD-PBE0": 6.9, "HISS": 7.0, "HSE06, relaxed": 7.0}, "range_in_decades": 0.1, "H's_rate_over_D's": 1.1}}, "notes": ["Its rates, and H's over D's (in r²SCAN), count the other saddles given too, while the barrier and the prefactor beside them are those of r²SCAN's highest alone. A height over it is from single points at both saddles, as the search left them, with spin tested only at a narrow gap. Relaxed HSE06 takes HSE06's.", "It has no rate in r²SCAN, where at another of its saddles the highest filled level lies over the conduction edge or within 0.3 eV of it."]}, {"hop": "H moves among the metals", "saddles_on_the_way": 2, "H_moves_Å": [3.5], "film's_change": {"furthest_move": "O by 0.89 Å", "move_over_0.5_Å": "3 O", "bonds_made": "2 In–O and 1 Si–O"}, "saddle": {"its_unstable_mode_moves_most": "H", "hydrogen": [{"nearest_O_Å": 2.127, "its_metals": "In at 1.76 Å (5 O), In at 1.97 Å (5 O), In at 2.39 Å (6 O)", "Bader_charge_e": -0.39}], "atoms_within_3.5_Å_of_the_moving_H_xyz": "H 0.00 0.00 0.00; In -1.43 -0.48 -0.92; In -0.02 1.81 0.78; O 1.91 0.93 0.17; O 0.68 -0.75 2.07; O 0.42 -1.98 -1.16; O -1.99 1.23 0.21; In 2.05 -1.22 0.10; O -1.29 1.14 -2.38; In -0.82 -2.12 2.06; O -2.54 -1.66 0.70; O 1.14 2.17 2.50", "imaginary_wavenumber_cm⁻¹": 178}, "end": {"hydrogen_is": "H on metal", "hydrogen": [{"nearest_O_Å": 2.269, "its_metals": "In at 2.02 Å (5 O), In at 2.05 Å (5 O), In at 2.18 Å (5 O)", "Bader_charge_e": -0.46}]}, "end_over_the_start_eV": {"r²SCAN": 0.68, "HSE06": 0.74, "DD-PBE0": 0.74, "HISS": 0.9, "HSE06, relaxed": 0.71}, "barrier_eV": {"r²SCAN": 0.89, "HSE06": 0.89, "DD-PBE0": 0.9, "HISS": 1.03, "HSE06, relaxed": 0.87}, "barrier's_range_across_methods": {"eV": 0.16, "percent_of_their_mean": 17}, "zero-point_change_eV": -0.05, "rates": {"100 °C": {"prefactor_THz": 360.0, "log10_of_the_rate_per_second": {"HSE06": 2.5, "DD-PBE0": 2.4, "HISS": 0.7, "HSE06, relaxed": 2.8}, "range_in_decades": 2.1, "H's_rate_over_D's": 1.2}, "250 °C": {"prefactor_THz": 320.0, "log10_of_the_rate_per_second": {"HSE06": 5.9, "DD-PBE0": 5.8, "HISS": 4.6, "HSE06, relaxed": 6.1}, "range_in_decades": 1.5, "H's_rate_over_D's": 1.1}, "400 °C": {"prefactor_THz": 300.0, "log10_of_the_rate_per_second": {"HSE06": 7.8, "DD-PBE0": 7.7, "HISS": 6.8, "HSE06, relaxed": 8.0}, "range_in_decades": 1.2, "H's_rate_over_D's": 1.1}}, "notes": ["At the saddle, in r²SCAN, the highest filled level lies over the conduction edge or within 0.3 eV of it, so in a larger cell the band may take its electrons."]}, {"hop": "H moves among the metals", "saddles_on_the_way": 2, "H_moves_Å": [3.71], "film's_change": {"furthest_move": "O by 0.55 Å", "move_over_0.5_Å": "1 O"}, "saddle": {"its_unstable_mode_moves_most": "H", "hydrogen": [{"nearest_O_Å": 1.949, "its_metals": "In at 1.70 Å (4 O), In at 2.18 Å (6 O), In at 2.31 Å (6 O)", "Bader_charge_e": -0.33}], "atoms_within_3.5_Å_of_the_moving_H_xyz": "H 0.00 0.00 0.00; In -1.11 0.93 0.90; O 1.09 -1.61 -0.08; In 2.01 0.18 0.82; In -0.90 -1.76 -1.20; O -2.32 -0.02 -0.79; O 0.86 1.76 1.68; O 2.31 0.80 -1.17; In 0.45 -2.45 1.74; O -1.52 -2.63 0.80; O 0.27 -1.27 -2.89; O -1.93 2.63 0.05; O -0.57 1.93 -2.78; O 1.89 -1.23 2.67"}, "end": {"hydrogen_is": "H on metal", "hydrogen": [{"nearest_O_Å": 2.382, "its_metals": "In at 1.87 Å (5 O), In at 2.03 Å (6 O)", "Bader_charge_e": -0.46}]}, "end_over_the_start_eV": {"r²SCAN": 0.2, "HSE06": 0.24, "DD-PBE0": 0.24, "HISS": 0.27, "HSE06, relaxed": 0.24}, "barrier_eV": {"r²SCAN": 0.98, "HSE06": 0.99, "DD-PBE0": 0.99, "HISS": 1.09, "HSE06, relaxed": 0.99}, "barrier's_range_across_methods": {"eV": 0.11, "percent_of_their_mean": 11}, "notes": ["It has no rates, as the start or the saddle has another imaginary mode, or the saddle none."]}]}], "note_on_the_runs": "A run of rough relaxations has up to four, with the time of all and the steps of the longest.", "run_times": ["rough r²SCAN relaxations of a search, in our DFT code, 11 runs (153 atoms): 162 to 1,006 s each on 4 vCPUs (AMD EPYC, Intel Xeon).", "rough r²SCAN bands, with their saddles and descents, in our DFT code, 42 runs (153 atoms): 172 to 5,648 s each on 4 vCPUs (AMD EPYC, Intel Xeon).", "r²SCAN saddle search and single point, in our DFT code, 7 runs (153 atoms): 314 to 1,144 s each on 8 vCPUs (Intel Xeon).", "single points in HSE06, DD-PBE0, HISS, with the search for lower states, in our DFT code, 10 runs (153 atoms): 557 to 1,545 s each on 16 vCPUs (AMD EPYC, Intel Xeon).", "HSE06 saddle search and single point, in our DFT code, 5 runs (153 atoms): 555 to 1,030 s each on 16 vCPUs (AMD EPYC, Intel Xeon).", "r²SCAN relaxation and single point, in our DFT code, 6 runs (153 atoms): 136 to 584 s each on 8 vCPUs (AMD EPYC, Intel Xeon).", "HSE06 relaxation and single point, in our DFT code, 5 runs (153 atoms): 351 to 610 s each on 16 vCPUs (AMD EPYC, Intel Xeon).", "the whole cell's rough r²SCAN force constants, by finite differences, in our DFT code, 13 runs (153 atoms): 135 to 172 s each on one H100.", "single points in HSE06, DD-PBE0, HISS, with the search for lower states, in our DFT code, 2 runs (153 atoms): 53 to 54 s each on one H100.", "HSE06 saddle search and single point, in our DFT code (153 atoms): 28 s on one H100.", "HSE06 relaxation and single point, in our DFT code (153 atoms): 28 s on one H100.", "single points in r²SCAN, HSE06, DD-PBE0, HISS, with the search for lower states, in our DFT code, 9 runs (153 atoms): 37 to 93 s each on one H100."]}